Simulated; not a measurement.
{"formula": "SrBiO2(NO3)", "space_group": "Cm", "property": "effective masses", "method": {"name": "r²SCAN without spin–orbit coupling or phonons, as the bare bands' conductivity masses, averaged over each edge's carriers at 300 K", "program": "The DFT code and BoltzTraP2 26.3.1"}, "notes": ["A carrier's mass is the harmonic mean over directions.", "The distance to the next band is the least at one k-point, among the states within 0.1 eV of the edge.", "Coordinates of k are in the reciprocal axes of the conventional cell."], "caution": "Some of these results are doubtful; see the notes after them.", "values": {"electron_mass_mₑ": 3.7, "electron_masses_by_direction_mₑ": {"along b": 2.3, "at 8° from the normal to the ab plane": 3.2, "at 8° from a": 14}, "electron_density_of_states_mass_mₑ": 4.0, "effective_density_of_conduction_states_at_300_K_per_cm3": 2e+20, "conduction_bottom_at": "Γ", "distance_to_the_next_conduction_band_eV": 0.14, "hole_mass_mₑ": 2.3, "hole_masses_by_direction_mₑ": {"at 3° from c": 1.9, "along b": 2.4, "at 3° from the normal to the bc plane": 3.0}, "hole_density_of_states_mass_mₑ": 2.3, "effective_density_of_valence_states_at_300_K_per_cm3": 8.8e+19, "valence_top_at": "zone-boundary point k = (0, 0, 0.5)", "distance_to_the_next_valence_band_eV": 0.43}, "structure": {"cell": {"a": 5.688, "b": 14.469, "c": 5.83, "beta": 89.49}, "sites": [["Sr", "4b", 0, 0.1569, 0], ["Bi", "4b", -0.0013, 0.3187, 0.5029], ["N", "2a", 0.4791, 0, 0.9708], ["N", "2a", 0.9818, 0, 0.4744], ["O", "2a", 0.2828, 0, 0.8747], ["O", "2a", 1.0501, 0, 0.2674], ["O", "4b", 0.075, 0.4246, 1.0183], ["O", "4b", 0.2474, 0.2484, 0.2722], ["O", "4b", 0.2476, 0.2493, 0.7328], ["O", "4b", 0.4477, 0.4249, 0.5736]], "relaxed_in": "r²SCAN", "starting_structure": "a calculated one from the Materials Project"}, "ground_state": {"method": "r²SCAN", "program": "dft", "energy_above_hull_meV_per_atom": 0, "magnetic_order": "none"}, "notes_on_the_results": {"notes": ["The remaining notes are on the crystal's structure and ground state.", "The crystal's relaxation moved far from the starting structure.", "Learned potentials relaxed some other structures of this formula and put them higher, and DFT didn't calculate them, so one may still be lower.", "Without spin–orbit coupling, a wide gap in r²SCAN of an oxide of Bi is typically within about 10% of the measured edge of absorption."], "on_the_method": {"known_error": "We have no test on bands as narrow as its electrons', whose masses depend strongly on the functional, and whose real carriers often hop as small polarons, while in our tests the holes' masses of nine semiconductors were 13% off HSE06's."}}, "run_times": {"this_property": ["r²SCAN single point with band energies, 5 runs (16 atoms, 36 k-points): from 11 s (bands at 64 k-points) to 32 s (bands at 291 k-points) on 16 vCPUs (AMD EPYC), summing to 1.8 min.", "BoltzTraP2, band interpolation and Boltzmann transport (16 atoms, 3 bands, 447 irreducible k-points): 4 s on 4 vCPUs (AMD EPYC).", "Together these used 29 vCPU-minutes."]}}